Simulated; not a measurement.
{"formula": "La(CN2)F", "space_group": "P2_1/m", "property": "relaxed structure and formation energy", "method": {"name": "r²SCAN", "program": "dft", "known_error": "On compounds other than oxides and halides in our tests, it missed measured formation enthalpies by 0.06 eV per atom and volumes by 1.6% on average. Its competing phases and elements may have used any of our builds. Put on one zero, their energies agreed within 0.13 meV per atom in nine of ten, but about one magnetic run in fifty ended in another state."}, "notes": ["A learned potential took the relaxation's first steps, and DFT finished it. No distortion of lower symmetry was looked for, except any that an order of spins or orbitals brings, so the crystal may be unstable against one.", "The hull is built from a list of measured and predicted phases of these elements, in the same method. Most of those were relaxed by a learned potential and then loosely by DFT, which in a few left the potential's cell as it was.", "A label such as N1 counts that element's sites, in the structure's order.", "The formation energy is relative to double hcp La, graphite, N₂ molecules and F₂ molecules.", "The gap in r²SCAN is typically 20 to 30% too narrow, by our tests."], "structure": {"cell": {"a": 5.4, "b": 3.984, "c": 6.476, "beta": 104.59}, "sites": [["La", "2e", 0.1846, 0.25, 0.2976], ["C", "2e", 0.3377, 0.25, 0.8173], ["N", "2e", 0.1526, 0.25, 0.8951], ["N", "2e", 0.5126, 0.25, 0.7278], ["F", "2e", 0.84, 0.25, 0.4739]], "relaxed_in": "r²SCAN", "before_relaxation": {"source": "a calculated one from the Alexandria database", "space_group": "P2_1/m", "cell": {"a": 5.447, "b": 3.98, "c": 6.512, "beta": 103.87}, "sites": [["La", "2e", 0.1826, 0.25, 0.2948], ["C", "2e", 0.3379, 0.25, 0.8188], ["N", "2e", 0.1504, 0.25, 0.895], ["N", "2e", 0.516, 0.25, 0.7321], ["F", "2e", 0.8407, 0.25, 0.4755]]}}, "values": {"formation_energy_eV_per_atom": -1.894, "energy_above_hull_meV_per_atom": 0, "cohesive_energy_eV_per_atom": 6.29, "band_gap_eV": 3.38, "gap_is_direct": false, "least_direct_gap_eV": 3.66, "density_g_per_cm3": 4.88, "volume_Å3_per_atom": 13.48, "magnetic_order": "none", "dimensions_of_bonding": 3, "is_polar": false, "nearest_neighbours_Å": {"C–N": 1.23, "La–F": 2.42}, "neighbours": {"La": "3 F (1 at 2.42 and 2 at 2.50 Å) and 6 N at 2.57 to 2.90 Å", "C": "2 N at 1.23 Å (176° apart)", "N1": "1 C at 1.23 Å and 3 La (1 at 2.57 and 2 at 2.77 Å)", "N2": "1 C at 1.23 Å and 3 La (2 at 2.61 and 1 at 2.90 Å)", "F": "3 La (1 at 2.42 and 2 at 2.50 Å)"}, "shortest_distances_of_other_pairs_Å": {"La–La": 3.98}, "lowest_mixture_of_other_formulas": [{"formula": "La2(CN2)3", "space_group": "C2/m", "share_of_atoms": 0.733, "formation_energy_eV_per_atom": -0.923, "structure_is_by_analogy": true}, {"formula": "LaF3", "space_group": "P-3c1", "share_of_atoms": 0.267, "formation_energy_eV_per_atom": -4.508, "structure_is_from": "the Materials Project"}], "energy_above_that_mixture_meV_per_atom": -16}, "notes_on_the_results": {"notes": ["Through its 6 N and 3 F, La shares faces with 2 La, and edges with 6 La. That count leaves out C.", "Another structure of this formula, one from the Materials Project in space group Cmcm, lies 2 meV per atom below the crystal, which counts as a tie, and its volume is about 2% smaller.", "No moments survive from a start with parallel spins.", "The band gap is indirect, from the zone-boundary point k = (0.5, 0, −0.5) to the zone-boundary point k = (0.5, 0, 0). The least direct gap lies at the zone-boundary point k = (0.5, 0, 0). Here k is in the reciprocal axes of the conventional cell."]}, "run_times": {"relaxation_and_ground_state": ["The learned potential PET-MAD, first guess at the structure, which DFT may not use (10 atoms): 13 s on 4 vCPUs (Intel Xeon).", "r²SCAN single point, 2 runs (10 atoms): 12 s (72 k-points, spin-polarised) and 15 s (280 k-points) on 4 vCPUs (AMD EPYC).", "r²SCAN relaxation (10 atoms, 72 k-points, 7 steps): 17 s on 4 vCPUs (AMD EPYC).", "r²SCAN single point with band energies, 2 runs (10 atoms, 72 k-points): 9 s (bands at 26 k-points) and 14 s (bands at 153 k-points) on 4 vCPUs (AMD EPYC).", "Together these used 5.3 vCPU-minutes."]}}